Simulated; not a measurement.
{"formula": "Ta3Cr3C", "space_group": "Fd-3m", "property": "electron–phonon coupling and superconductivity", "method": {"name": "An attempt at harmonic phonons and their coupling to the electrons by linear response in r²SCAN, without spin–orbit coupling, and then at the isotropic Eliashberg equations, with an assumed μ* of 0.13, the conventional value (arXiv:cond-mat/9604124), which we take at the phonons' root mean square energy", "program": "dft"}, "notes": ["The DFT code relaxed the crystal again in r²SCAN, where its volume is the same. Linear response gave its harmonic phonons and their coupling to the electrons, on a mesh that stands for a supercell 11 Å wide. The electrons' smearing of 0.4 eV, with which the phonons were calculated, can hide a weak charge-density wave. For the sums over the Fermi surface, the phonons and their coupling were interpolated onto a much denser mesh.", "Spin–orbit coupling is left out, which may matter with Ta.", "The remaining notes are on the crystal's structure and ground state.", "r²SCAN puts the magnetic metals Cr, Fe and Co too low in energy beside many of their compounds, so one that has been made can seem unstable, most of all where that element is among its competing phases."], "caution": "Some of these results are doubtful; see the notes after them.", "structure": {"origin_choice": 2, "cell": {"a": 11.453}, "sites": [["Ta", "48f", 0.4326, 0.125, 0.125], ["Cr", "16c", 0, 0, 0], ["Cr", "32e", 0.2038, 0.2038, 0.2038], ["C", "16d", 0.5, 0.5, 0.5]], "relaxed_in": "r²SCAN", "starting_structure": "a guess, made by putting other elements into a known structure and scaling its cell"}, "values": {"electron_phonon_coupling_lambda": null, "superconducting_temperature_K": null}, "ground_state": {"method": "r²SCAN", "program": "dft", "energy_above_hull_meV_per_atom": 92, "magnetic_order": "none"}, "notes_on_the_results": {"notes": ["No value is given. It is a semimetal or a poor metal, with a plasma energy of 1.0 eV in r²SCAN, whose few carriers depend too much on the functional and the mesh.", "The run's numbers follow all the same. They may be far off.", "Coupling: λ = 0.07, with 0.09 states per eV per atom at r²SCAN's Fermi level. The density of states is averaged over much less than 0.1 eV, and a mean over that range differs from it. The phonons that couple have a logarithmic mean of 20.8 meV and a root mean square of 28.4 meV, so λ⟨ω²⟩ = 58 meV². That product goes inversely as the mass of the atoms that move, so it weighs light atoms most, and compares the strength of scattering only between crystals of like masses. The highest phonon is 89.1 meV.", "Phonons under 18.3 meV give half of λ. By wavevector, the 22% of the zone that couples most strongly gives half. The three lowest of the 84 branches give 3%. By the atoms that move, Ta gives 0.04, Cr gives 0.02 and C gives 0.00.", "Transition: the isotropic Eliashberg equations give none down to 0.1 K with an assumed repulsion of μ* = 0.13, or even 0.10.", "The coupling makes the electrons 1 + λ = 1.07 times as heavy, and with that their heat capacity over the temperature is γ = 1.51 mJ/(mol K²) per formula unit. The bands alone give a plasma energy of E = 1.0 eV and a Fermi speed of v = 0.25 × 10⁶ m/s, in the mean over directions. With no isotropic transition, no gap, penetration depth or coherence length is given.", "With an eighth of the points on the mesh for the Fermi surface, λ comes out 4% lower. The full mesh's density of states is within 3% of the converged one. The phonons' own mesh wasn't refined. At q = (0.5, 0.5, 0.5) in the reciprocal axes of the cell that is given, where a distortion would double the primitive cell, the phonons are merely interpolated, so an instability there could be missed."], "on_the_method": {"known_error": "In our tests on 39 superconductors it gave 0.3 to 5.5 times the measured transition temperature, and typically 1.3 times, on 20 its λ was typically 1.5 times the value inferred from experiment, and a few metals that hardly superconduct, or don't, got transitions of up to 12 K. Those runs had passed the checks that this one failed."}}, "run_times": {"this_property": ["r²SCAN single point, 2 runs (28 atoms): 16 s (3×3×3 k-mesh) and 25 s (6×6×6 k-mesh) on 4 vCPUs (Intel Xeon).", "r²SCAN relaxation (28 atoms, 5×5×5 k-mesh, 3 steps): 13 s on 16 vCPUs (Intel Xeon).", "r²SCAN DFPT electron–phonon coupling with its ground state, Boltzmann resistivity and Eliashberg equations (28 atoms, 108 k-points, 4-point q-mesh, 2,048-point fine k- and q-mesh): 1.7 h on 60 vCPUs (Intel Xeon).", "Together these used 105 vCPU-hours."]}}